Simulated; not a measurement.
{"step": "RuI* → Ru* + I*", "face": "CsCl-type RuSi(110)", "about": "Part of a network of reactions for the thermal atomic layer deposition of RuSi on itself. The slab was cut from the crystal at rev-vdW-DF2's lattice (a = 2.931 Å), and is 6.3 Å thick, with its lowest 50% of atoms held and Ru and Si outermost. In rev-vdW-DF2 it had the lowest surface energy of 8 endings of 5 low-index faces that aren't polar, each in its smallest cell, at chemical potentials midway between those of the film's equilibria with its two neighbouring solids. In rev-vdW-DF2's tests of this slab with Cl, CO and an adatom, a finer k-mesh than the energies' moved an energy of adsorption by up to 0.03 eV (1.5%), a wider cell (where the site was the same) by 0.02 eV (1.1%), and more held layers by 0.04 eV (2.2%), where the percentages are of those energies' mean size. The film is taken to be this form of the crystal, though it may grow in another, or be amorphous.", "method": "Plane-wave PAW DFT in our DFT code. rev-vdW-DF2 made the structures and vibrations, from starts that learned potentials proposed, and r²SCAN+rVV10, optB88-vdW and RPBE are single points on those structures. optB88-vdW is close kin to rev-vdW-DF2, so their agreement shows little, and RPBE has no dispersion, so it binds large fragments too weakly. A star marks what is adsorbed. Each fragment is alone in its cell on a clean face, where a film that grows is crowded and rough. Energies are electronic, with no zero-point energy unless they say so. The slab is Ru32Si32, with its lowest 32 atoms held, in a cell of 0.97 nm² by 22.5 Å, with a dipole correction. Its k-mesh is 2×2 shifted for structures and 3×3 for energies, which are extrapolated from a Gaussian smearing of 0.2 eV. Each energy had a search for lower electronic states. rev-vdW-DF2's also tested for a magnet, and the other methods have spin only where it found one. Wavenumbers are with the slab held still, so by the reduced mass the stretch of a bond to one of its atoms is too low, by up to about half where that atom is much the lighter. Reactants and products are each at their lowest found, and apart, from runs that aren't among those timed here. Atoms count as bonded within 1.22 times the sum of their covalent radii plus 0.1 Å, and hollows of different stacking aren't told apart.", "search": "The learned potential PET-MAD began 18 scans and 40 guesses with the bonds half made, and refined the lowest, which it also tried at 24 other places. Another learned potential climbed from 32 copies of the lowest tops. DFT tried 2 of the lowest paths, and a lower one may exist. Moves between sites and conformers are taken to be faster than the step. One calculator jumped between all these structures, which is the likely cause of any warning on its trajectory's energy.", "known_errors": ["Against 15 barriers of small molecules on Ru, Rh, Ir and NiAl, derived from measurements (three are those of functionals that match molecular beams, one of them RPBE), the mean absolute error was 0.41 eV (46% of the mean size) in rev-vdW-DF2, 0.50 (55%) in r²SCAN+rVV10, 0.35 (39%) in optB88-vdW and 0.16 (18%) in RPBE. On average rev-vdW-DF2 put the 7 from the gas 0.56 eV (77%) too low, the 5 splittings on the surface 0.29 eV (31%) too low and the 3 recombinations 0.28 eV (22%) too high. In rev-vdW-DF2, 29 differences between them of over 0.2 eV (0.87 on average) were 58% off, and 86% had the right sign. So rev-vdW-DF2 missed our pass mark (0.2 eV and 25%, with differences under 50% off and 85% right in sign). RPBE met it. Trends between faces are barely tested. No measured case had a halogen, a precursor or a large ligand, or was on Mo or a silicide.", "In all 26 whole reactions that were checked against tabulated enthalpies (of metal halides, carbonyls and RuO₄), all four methods put the way from the gaseous precursor to the film too far uphill, by a mean 1.6 to 1.9 eV a molecule (47% to 57% of the mean size). Their spread doesn't show this error, and how it's shared among the steps is unknown.", "A random 162 steps were searched again on PET-MAD alone, about three times as hard and from another seed. In rev-vdW-DF2 its top was over 0.1 eV lower (about 14% of a typical barrier) in 24, and that much higher in 11. Only 10 of the lower ones were converged saddles that lead to the products, and those were at most 0.5 eV lower.", "As a test of the program alone, VASP made r²SCAN+rVV10 single points on the same structures for 1099 steps of smaller fragments without spin. Its barriers differed from our DFT code's by a mean 0.004 eV (0.6% of their mean size), and by at most 0.03."], "outcome": "The top is a saddle that was converged on DFT's forces, with a negative curvature along its mode. DFT relaxations from its two sides gave the structures before and after it. Those could stop at 0.05 eV/Å, so either may be a shelf and no true minimum.", "top_above_the_reactants_eV": {"rev-vdW-DF2": 0.51, "r²SCAN+rVV10": 0.52, "optB88-vdW": 0.51, "RPBE": 0.48, "range": "0.04 eV, 8% of their mean size (0.01 eV without RPBE)"}, "reaction_energy_eV": {"rev-vdW-DF2": 0.35, "r²SCAN+rVV10": 0.35, "optB88-vdW": 0.38, "RPBE": 0.33, "range": "0.05 eV, 14% of their mean size (0.03 eV without RPBE)", "signs": "agree"}, "rates": {"about": "By transition-state theory, at kT/h over the highest in free energy of the top and the two sides, with no tunnelling, diffusion or count of equivalent paths. Where two fragments meet, a constant is per site, and is to be multiplied by both coverages. The adsorbate's atoms vibrate harmonically on a rigid slab, with imaginary modes and those under 50 cm⁻¹ raised to that, which understates the entropy of what is loosely bound.", "°C": [200, 300, 400], "forward": {"rev-vdW-DF2_zero_point_change_to_the_top_eV": -0.01, "rev-vdW-DF2_prefactor_over_the_top_at_300_°C_per_s": "1.9e+12", "log10_rate_constant_per_s": {"rev-vdW-DF2": [6.9, 7.9, 8.5], "r²SCAN+rVV10": [6.8, 7.8, 8.5], "optB88-vdW": [6.9, 7.9, 8.5], "RPBE": [7.3, 8.1, 8.8], "range": [0.5, 0.3, 0.3], "range_without_RPBE": [0.1, 0.1, 0.0]}}, "backward": {"rev-vdW-DF2_zero_point_change_to_the_top_eV": 0.0, "rev-vdW-DF2_prefactor_over_the_top_at_300_°C_per_s": "1.4e+12", "log10_rate_constant_per_s": {"rev-vdW-DF2": [10.4, 10.8, 11.0], "r²SCAN+rVV10": [10.3, 10.7, 10.9], "optB88-vdW": [10.9, 11.1, 11.2], "RPBE": [10.6, 10.9, 11.1], "range": [0.6, 0.4, 0.3], "range_without_RPBE": [0.6, 0.4, 0.3]}}}, "in_rev-vdW-DF2": {"apart": {"RuI*": "Ru to 2 Ru and 2 Si; I to 1 Ru", "Ru*": "Ru to 2 Ru and 2 Si", "I*": "I to 2 Ru"}, "along_the_path": {"before": {"eV_against_the_top_on_the_structures_mesh": -0.53, "parting_Ru1–I2_Å": 2.71, "bonded": "Ru to 2 Ru and 2 Si; I to 1 Ru"}, "top": {"eV_against_the_top_on_the_structures_mesh": 0.0, "parting_Ru1–I2_Å": 3.96, "bonded": "Ru to 2 Ru and 2 Si; I to 1 Ru"}, "after": {"eV_against_the_top_on_the_structures_mesh": -0.17, "parting_Ru1–I2_Å": 4.93, "bonded": "Ru to 2 Ru and 2 Si; I to 2 Ru"}}, "at_the_top": {"bonds_to_the_slab_Å": {"Ru1–Si(s)": [2.25, 2.28], "Ru1–Ru(s)": [2.54, 2.77], "I2–Ru(s)": [2.74]}, "bader_charge_e": -0.93, "bader_charges_e": {"Ru1": -0.62, "I2": -0.3}, "work_function_eV": {"clean": 5.14, "with_it": 5.04}, "d_band_centre_of_the_bonded_atoms_when_clean_eV": -1.33, "moment_of_the_cell_μB": 0.98, "largest_move_of_a_slab_atom_Å": 0.29, "wavenumbers_cm-1": "36i 26 84 115 162 191", "structure_Å": "Ru1 0.00 0.00 1.50; I2 -0.71 -3.75 2.55; Si(s) 0.87 1.56 0.09; Si(s) -1.11 -1.20 -0.05; Ru(s) 1.66 -1.08 -0.09; Ru(s) -1.80 1.35 -0.12; Ru(s) -0.11 -3.51 -0.11"}}, "run_times": ["a search for a fragment's poses with the learned potential PET-MAD (66 atoms): 73 s on 16 vCPUs (AMD EPYC).", "a search for a step's saddles with the learned potential PET-MAD (66 atoms): 273 s on 16 vCPUs (AMD EPYC).", "rev-vdW-DF2 search for a saddle and its ends in our DFT code, with the learned potential PET-MAD choosing the steps (66 atoms): 626 s on 16 vCPUs (AMD EPYC).", "rev-vdW-DF2 relaxation of a slab in our DFT code (64 atoms): 22 s on 16 vCPUs (AMD EPYC).", "rev-vdW-DF2 single point on a slab in our DFT code, with a search for lower electronic states, 3 runs (64 to 66 atoms): 13 to 141 s each on 16 vCPUs (AMD EPYC).", "r²SCAN+rVV10 single point on a slab in our DFT code, with a search for lower electronic states, 2 runs (64 to 66 atoms): 57 to 177 s each on 16 vCPUs (AMD EPYC).", "optB88-vdW single point on a slab in our DFT code, with a search for lower electronic states, 2 runs (64 to 66 atoms): 25 to 130 s each on 16 vCPUs (AMD EPYC).", "RPBE single point on a slab in our DFT code, with a search for lower electronic states, 2 runs (64 to 66 atoms): 15 to 111 s each on 16 vCPUs (AMD EPYC).", "searches for saddles and their ends with a learned potential, and not DFT (66 atoms): 7 s on one shared H100.", "rev-vdW-DF2 force constants of an adsorbate by finite differences in our DFT code (66 atoms): 1,337 s on 16 vCPUs (Intel Xeon)."]}